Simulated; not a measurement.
{"material": "amorphous SiO₂/largely crystalline HfO₂ with an oxide layer of 75% Mo and 25% Ge", "family": "dipole layers between amorphous silica and largely crystalline hafnia", "design": {"dopant": "Ge", "codopant": "Mo", "share": 75}, "added_cations_1e14_per_cm2": {"Ge": 1.81, "Mo": 5.44}, "method": "Learned potentials made this structure. NEP89 quenched the two films, and PET-MAD relaxed them, and then, with every mass set to 25 u, melted the middle of the stack at 5000 K, held it at 3200 K for 4.5 ps, cooled it to 1400 K in 9 ps and then to 100 K, and relaxed it. r²SCAN at 500 eV (PAW, Γ point, dipole correction) then relaxed it for up to 12 steps, towards 0.12 eV/Å. Atoms tagged 0 stayed where the potentials put them, and those tagged 2 moved as one body. The undoped stacks' and crystalline oxides' values were calculated beforehand in the DFT code, with the same PAW files. A threshold shift is the vacuum step of a blank, which is the same stack with a layer of HfO₂, less this stack's.", "check_against_measurements": "This method missed its check: for six elements, differences between mean shifts were 0.32 V off, where 0.25 was allowed and predicting no change gives 0.44. That supports a large change's direction, and not its size. The other quantities are unchecked. No measured shift was compared for Ge. No measured shift was compared for Mo.", "limits": "There is no silicon channel, gate metal or fixed charge, and the layer was put at the interface by hand. The potentials have no explicit long-range electrostatics. PET-MAD's energies favour large dipoles more than r²SCAN's do, so it probably exaggerates differences between layers. The slab's free faces can set its gap. The melt's height is fixed by an assumed volume for each oxide, which the added thickness mostly repeats.", "note": "This is one small glass. Its step scatters from glass to glass by 0.6 to 1.2 V, depending on the layer, so only the mean of many is a prediction. A state's shares are as the DFT code divides it among the atoms, and another division would give other shares.", "zero_of_the_shifts": "The blank only adds HfO₂ to HfO₂, which should shift nothing, yet its vacuum step lies 0.26 ± 0.05 V from that of the stack with no layer, for an unknown cause. So the zero of these shifts is unsure by about that much, and those from the blank were mostly more negative than the measured ones. This layer's mean shift is negative from the blank and positive from the stack with no layer, so the calculation doesn't show which way it moves a threshold.", "threshold_shift_of_all_cells_V": {"mean": -0.179, "standard_error": 0.084, "cells": 123, "mean_from_the_stack_with_no_layer": 0.086}, "r2SCAN": {"vacuum_step_hafnia_less_silica_eV": -0.329, "slab_gap_eV": 1.508, "highest_filled_state_shares": {"Si": 0.0, "O": 0.95, "Hf": 0.05, "Ge": 0.0, "Mo": 0.0}, "lowest_empty_state_shares": {"Si": 0.0, "O": 0.39, "Hf": 0.0, "Ge": 0.01, "Mo": 0.6}, "threshold_shift_V": -1.589, "largest_force_left_eV_per_angstrom": 0.273, "dopants": {"Ge": {"effective_coordination_number": 4.01, "oxygen_bond_angstrom": 1.773, "share_of_its_oxygens_on_Si": 0.25, "share_of_its_oxygens_on_Hf": 0.38}, "Mo": {"effective_coordination_number": 3.98, "oxygen_bond_angstrom": 1.784, "share_of_its_oxygens_on_Si": 0.1, "share_of_its_oxygens_on_Hf": 0.29}}, "Si_O_Si_bridges": 46, "oxygens_on_one_Si": 4, "O_O_bonds": 0}, "structure_from_the_learned_potentials": {"cell_angstrom": [10.5, 10.5, 30.0], "elements": "Si Si O O Si O Si O O O O O Si O O O Si O O O O Si O O Si O O O O O Si O O O O O O Si O O Si O O O Si O O O O O O Si O Si O O O Si O Si Si O Si Si Si Si Si O Si O Si O O O O Hf O Hf O O Hf O O Hf Hf Hf O Hf Hf O Hf O O O O O O O O Hf Hf O O O Hf Hf O Hf O O O O O Hf O O Hf Hf O O O Hf O O O O O Hf O O O Hf Hf O O O O Hf Hf Hf O O O O O O Ge Ge O O O Mo Mo Mo Mo O O O O O O O O O O O O O Mo Mo O O O O", "tags": "111011001010100101001111001110011000111011100111001000000111101000000110222122221111121121111222212122212212221121122211112111211122212211212121111111111111111111111111111111", "positions_angstrom": [[9.694, 7.604, 11.502], [10.01, 4.727, 11.137], [9.367, 7.632, 9.909], [8.092, 8.083, 7.608], [0.221, 2.927, 8.907], [8.364, 7.833, 12.408], [3.524, 4.917, 7.633], [3.116, 3.634, 6.689], [2.084, 9.658, 10.384], [4.098, 6.416, 5.141], [4.096, 3.01, 11.147], [0.769, 2.7, 5.712], [1.367, 9.877, 11.837], [2.774, 8.664, 6.111], [2.64, 6.227, 7.274], [7.476, 1.546, 9.694], [5.498, 5.743, 5.774], [0.232, 4.377, 9.693], [1.29, 6.825, 5.186], [4.812, 10.078, 5.705], [4.474, 8.46, 9.869], [4.717, 3.456, 9.737], [10.462, 6.165, 11.762], [4.233, 0.396, 10.754], [6.309, 0.128, 5.9], [5.06, 5.32, 7.28], [5.741, 8.263, 12.258], [3.784, 6.666, 11.552], [3.575, 4.464, 9.168], [6.863, 2.955, 7.343], [2.055, 2.389, 6.668], [5.05, 2.142, 8.843], [2.339, 9.642, 13.127], [10.346, 6.828, 7.527], [1.585, 2.335, 8.227], [8.13, 5.674, 8.621], [0.771, 0.866, 12.13], [7.393, 1.064, 11.251], [6.092, 1.614, 12.035], [6.619, 6.899, 5.718], [10.184, 1.937, 11.614], [10.265, 1.843, 9.997], [6.322, 6.609, 10.373], [3.594, 10.123, 8.14], [2.75, 7.057, 5.88], [8.381, 4.849, 11.019], [6.17, 4.15, 9.865], [7.433, 9.951, 11.244], [6.418, 1.572, 5.14], [9.166, 7.465, 5.286], [8.686, 1.58, 12.064], [3.431, 10.082, 6.534], [10.021, 4.987, 5.775], [7.791, 7.989, 6.0], [2.642, 0.963, 6.17], [6.151, 4.342, 5.166], [6.517, 0.387, 7.485], [5.118, 7.497, 10.983], [0.205, 8.778, 11.9], [3.584, 9.818, 9.74], [4.482, 1.591, 11.826], [9.66, 3.036, 7.696], [7.241, 5.33, 9.954], [9.029, 7.041, 8.447], [10.364, 6.546, 5.916], [6.956, 3.012, 5.71], [6.589, 1.735, 8.37], [8.534, 3.008, 5.313], [9.867, 3.431, 6.121], [10.446, 3.477, 12.088], [7.186, 8.974, 12.525], [7.341, 9.453, 5.447], [6.093, 7.202, 24.854], [8.485, 8.951, 22.846], [3.286, 0.201, 24.801], [5.604, 3.853, 19.594], [5.764, 1.952, 23.042], [9.902, 0.198, 23.332], [6.092, 0.202, 24.854], [3.236, 8.952, 22.844], [0.431, 7.245, 19.455], [7.125, 0.228, 20.947], [2.148, 1.23, 18.655], [3.155, 1.858, 20.646], [5.717, 7.195, 19.602], [7.237, 8.951, 24.431], [3.553, 2.55, 16.733], [8.41, 1.882, 20.731], [4.651, 7.202, 23.327], [7.142, 7.222, 21.072], [0.512, 0.066, 19.458], [9.603, 5.512, 19.164], [4.432, 8.907, 19.265], [5.764, 5.451, 23.042], [3.235, 1.953, 22.844], [0.844, 0.198, 24.857], [3.235, 5.455, 22.845], [6.109, 3.416, 17.58], [8.534, 3.702, 24.806], [8.318, 5.441, 20.739], [1.989, 5.449, 24.432], [6.093, 3.703, 24.855], [0.514, 8.95, 23.044], [6.044, 8.441, 15.746], [7.238, 5.451, 24.432], [1.988, 1.949, 24.432], [1.912, 3.496, 20.519], [7.238, 1.95, 24.432], [0.843, 3.7, 24.86], [3.284, 3.701, 24.8], [1.614, 5.573, 19.15], [4.373, 7.188, 21.199], [8.485, 1.952, 22.847], [3.023, 8.925, 20.717], [1.887, 0.244, 20.952], [3.285, 7.202, 24.803], [9.901, 7.199, 23.332], [4.652, 3.702, 23.328], [9.657, 8.991, 19.226], [8.776, 2.854, 16.666], [9.668, 3.732, 21.145], [2.94, 5.444, 20.706], [0.513, 5.449, 23.045], [5.892, 6.637, 17.507], [7.258, 6.096, 15.216], [9.655, 7.193, 21.146], [0.512, 1.95, 23.047], [5.718, 0.043, 19.448], [4.336, 3.711, 21.225], [4.417, 0.14, 21.16], [0.845, 7.199, 24.857], [1.99, 8.948, 24.431], [9.901, 3.699, 23.333], [1.848, 7.213, 20.988], [8.534, 7.202, 24.806], [8.534, 0.2, 24.804], [9.86, 1.983, 19.232], [8.27, 8.941, 20.715], [4.652, 0.203, 23.329], [0.39, 3.926, 19.223], [5.763, 8.952, 23.041], [9.696, 0.195, 21.165], [8.485, 5.453, 22.847], [6.864, 5.455, 19.376], [3.607, 1.549, 13.167], [2.087, 9.309, 15.867], [2.859, 0.385, 14.277], [1.709, 1.82, 17.024], [4.967, 4.726, 15.462], [4.773, 1.94, 19.375], [4.355, 5.454, 19.303], [1.88, 7.612, 16.054], [3.13, 6.286, 13.26], [5.755, 6.547, 15.801], [8.813, 1.34, 17.37], [3.377, 6.95, 16.594], [1.686, 6.945, 14.242], [7.532, 1.304, 18.736], [5.586, 0.091, 17.232], [6.916, 8.861, 19.171], [7.067, 9.852, 13.873], [4.496, 6.852, 14.187], [7.15, 3.47, 20.81], [0.598, 7.281, 17.21], [1.812, 1.34, 15.295], [0.064, 0.644, 17.274], [5.927, 1.869, 15.189], [7.903, 0.282, 16.221], [6.07, 10.225, 15.575], [5.122, 3.089, 16.181], [3.025, 4.629, 13.39], [4.398, 10.237, 14.865], [0.963, 3.343, 17.376], [1.668, 8.909, 19.152]]}, "structure_after_r2SCAN": {"cell_angstrom": [10.5, 10.5, 30.0], "elements": "Si Si O O Si O Si O O O O O Si O O O Si O O O O Si O O Si O O O O O Si O O O O O O Si O O Si O O O Si O O O O O O Si O Si O O O Si O Si Si O Si Si Si Si Si O Si O Si O O O O Hf O Hf O O Hf O O Hf Hf Hf O Hf Hf O Hf O O O O O O O O Hf Hf O O O Hf Hf O Hf O O O O O Hf O O Hf Hf O O O Hf O O O O O Hf O O O Hf Hf O O O O Hf Hf Hf O O O O O O Ge Ge O O O Mo Mo Mo Mo O O O O O O O O O O O O O Mo Mo O O O O", "tags": "111011001010100101001111001110011000111011100111001000000111101000000110222122221111121121111222212122212212221121122211112111211122212211212121111111111111111111111111111111", "positions_angstrom": [[9.796, 7.494, 11.462], [10.044, 4.617, 11.145], [9.476, 7.609, 9.876], [8.092, 8.083, 7.608], [0.218, 2.876, 8.904], [8.401, 7.612, 12.269], [3.524, 4.917, 7.633], [3.116, 3.634, 6.689], [2.11, 9.575, 10.325], [4.098, 6.416, 5.141], [4.159, 2.858, 11.159], [0.769, 2.7, 5.712], [1.468, 9.741, 11.816], [2.774, 8.664, 6.111], [2.64, 6.227, 7.274], [7.536, 1.497, 9.649], [5.498, 5.743, 5.774], [0.257, 4.308, 9.698], [1.29, 6.825, 5.186], [4.812, 10.078, 5.705], [4.453, 8.331, 9.82], [4.72, 3.405, 9.75], [10.528, 6.052, 11.73], [4.329, 0.259, 10.732], [6.309, 0.128, 5.9], [5.06, 5.32, 7.28], [5.758, 8.194, 12.192], [3.916, 6.444, 11.514], [3.59, 4.423, 9.169], [6.863, 2.955, 7.343], [2.055, 2.389, 6.668], [5.054, 2.105, 8.839], [2.565, 9.385, 12.961], [10.346, 6.828, 7.527], [1.585, 2.335, 8.227], [8.13, 5.674, 8.621], [0.929, 0.757, 12.103], [7.522, 0.923, 11.179], [6.244, 1.509, 11.964], [6.619, 6.899, 5.718], [10.299, 1.8, 11.6], [10.32, 1.753, 9.976], [6.38, 6.56, 10.338], [3.594, 10.123, 8.14], [2.75, 7.057, 5.88], [8.417, 4.742, 10.994], [6.175, 4.101, 9.884], [7.494, 9.806, 11.15], [6.418, 1.572, 5.14], [9.166, 7.465, 5.286], [8.819, 1.354, 12.029], [3.431, 10.082, 6.534], [10.021, 4.987, 5.775], [7.791, 7.989, 6.0], [2.642, 0.963, 6.17], [6.151, 4.342, 5.166], [6.517, 0.387, 7.485], [5.143, 7.396, 10.934], [0.261, 8.686, 11.921], [3.613, 9.726, 9.714], [4.641, 1.442, 11.795], [9.66, 3.036, 7.696], [7.275, 5.263, 9.95], [9.029, 7.041, 8.447], [10.364, 6.546, 5.916], [6.956, 3.012, 5.71], [6.589, 1.735, 8.37], [8.534, 3.008, 5.313], [9.867, 3.431, 6.121], [10.482, 3.352, 12.075], [7.273, 8.777, 12.399], [7.341, 9.453, 5.447], [6.803, 6.049, 24.886], [9.195, 7.798, 22.878], [3.995, -0.952, 24.833], [6.278, 2.723, 19.63], [6.474, 0.799, 23.075], [10.612, -0.955, 23.364], [6.802, -0.951, 24.886], [3.946, 7.799, 22.876], [1.116, 6.099, 19.533], [7.798, -0.908, 20.981], [2.719, 0.153, 18.642], [3.823, 0.736, 20.714], [6.406, 6.069, 19.599], [7.947, 7.798, 24.463], [4.034, 1.634, 16.702], [9.06, 0.74, 20.784], [5.361, 6.048, 23.359], [7.825, 6.087, 21.07], [1.162, -1.069, 19.483], [10.267, 4.383, 19.217], [5.095, 7.778, 19.278], [6.474, 4.298, 23.074], [3.945, 0.8, 22.877], [1.553, -0.955, 24.889], [3.945, 4.302, 22.877], [6.62, 2.413, 17.576], [9.243, 2.549, 24.838], [8.976, 4.305, 20.769], [2.698, 4.296, 24.464], [6.802, 2.55, 24.888], [1.223, 7.797, 23.076], [6.482, 7.638, 15.558], [7.948, 4.298, 24.464], [2.698, 0.796, 24.464], [2.598, 2.359, 20.587], [7.947, 0.797, 24.464], [1.553, 2.546, 24.892], [3.994, 2.548, 24.832], [2.279, 4.426, 19.226], [5.078, 6.041, 21.21], [9.195, 0.799, 22.88], [3.71, 7.789, 20.757], [2.57, -0.878, 20.951], [3.995, 6.049, 24.835], [10.611, 6.046, 23.364], [5.362, 2.549, 23.36], [10.325, 7.848, 19.256], [9.318, 1.828, 16.754], [10.35, 2.588, 21.182], [3.645, 4.315, 20.745], [1.223, 4.296, 23.077], [6.637, 5.727, 17.416], [7.776, 5.326, 15.008], [10.34, 6.053, 21.191], [1.222, 0.797, 23.079], [6.363, -1.077, 19.486], [5.034, 2.595, 21.255], [5.104, -1.003, 21.19], [1.555, 6.046, 24.889], [2.7, 7.795, 24.463], [10.611, 2.546, 23.365], [2.546, 6.075, 21.045], [9.244, 6.049, 24.839], [9.244, -0.953, 24.837], [10.458, 0.848, 19.257], [8.946, 7.808, 20.748], [5.362, -0.95, 23.361], [1.037, 2.796, 19.331], [6.473, 7.799, 23.073], [10.38, -0.943, 21.187], [9.195, 4.3, 22.879], [7.531, 4.328, 19.366], [3.955, 1.265, 13.239], [2.732, 8.554, 16.553], [3.346, -0.095, 14.161], [2.206, 0.787, 17.067], [5.489, 3.909, 15.484], [5.405, 0.823, 19.415], [5.029, 4.323, 19.292], [2.582, 6.891, 16.291], [3.569, 5.861, 13.249], [6.312, 5.698, 15.73], [9.334, 0.284, 17.388], [4.14, 6.128, 16.504], [2.359, 6.687, 14.366], [8.092, 0.242, 18.78], [6.012, -0.858, 17.255], [7.584, 7.762, 19.194], [7.341, 9.49, 13.821], [5.147, 5.984, 13.978], [7.836, 2.354, 20.836], [1.319, 6.187, 17.281], [2.185, 0.427, 15.326], [0.556, -0.425, 17.267], [6.367, 1.048, 15.189], [8.306, -0.675, 16.216], [6.45, 9.426, 15.57], [5.585, 2.247, 16.195], [3.15, 4.247, 13.248], [4.729, 9.526, 14.8], [1.484, 2.301, 17.442], [2.334, 7.772, 19.22]]}, "run_times": ["melt and quench of 2 cells with the learned potential PET-MAD, 64 runs (174 atoms): 3,781 to 7,024 s each on 4 vCPUs (AMD EPYC, Intel Xeon).", "r²SCAN relaxation, 128 runs (174 atoms): 132 to 1,080 s each on 16 vCPUs (AMD EPYC, Intel Xeon).", "HSE06 single point, 3 runs (174 atoms): 662 to 1,084 s each on 16 vCPUs (AMD EPYC, Intel Xeon)."]}